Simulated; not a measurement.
{"formula": "CaLaAuTe3", "space_group": "Cmcm", "property": "Bader charges", "method": {"name": "r²SCAN+rVV10, with Bader's analysis of the density", "program": "our DFT code", "known_error": "In our tests on over 100 crystals, our DFT code's and VASP's mean charges of an element differed by 0.01 e in the median, and by about 0.3 e at most, in perchlorates, where our DFT code's match a calculation with all the electrons."}, "notes": ["Sites are numbered by element in the order of the structure's list, and are given only where an element's atoms differ by 0.05 e or more.", "A Bader charge is not an oxidation state: in a salt it's usually smaller, and in an alloy it also counts how the atoms share the space.", "Our own script averages the atoms' charges, and gives any maximum of the density on a bond between two like atoms of a non-metal or metalloid to those atoms.", "The values leave out spin–orbit coupling.", "The remaining notes are on the crystal's structure and ground state.", "Without spin–orbit coupling, a narrow gap in r²SCAN+rVV10 of a compound of Sb, Te, Hg or Tl can be too wide as well as too narrow.", "With spin–orbit coupling a gap in r²SCAN+rVV10 is usually too narrow, so it needn't be nearer the real one than the gap without."], "structure": {"cell": {"a": 4.347, "b": 14.543, "c": 11.682}, "sites": [["Ca", "4c", 0, 0.2339, 0.25], ["La", "4a", 0, 0, 0], ["Au", "4c", 0, 0.5282, 0.25], ["Te", "4c", 0, 0.9031, 0.25], ["Te", "8f", 0, 0.348, 0.571]], "relaxed_in": "r²SCAN+rVV10", "starting_structure": "a calculated one from the Open Quantum Materials Database"}, "values": {"mean_charges_e": {"Ca": 1.5, "La": 1.72, "Au": -0.48, "Te": -0.91}, "charges_of_unlike_sites_e": {"Te1": -0.85, "Te2": -0.95}, "mean_basin_volumes_Å3": {"Ca": 15.6, "La": 22.6, "Au": 26.5, "Te": 40.0}}, "ground_state": {"method": "r²SCAN+rVV10", "program": "our DFT code", "energy_above_hull_meV_per_atom": 86, "magnetic_order": "none"}, "notes_on_the_results": {"notes": ["The remaining notes are on the crystal's structure and ground state.", "The crystal's relaxation began in space group Pnma with 24 atoms in the primitive cell, and ended within 0.03 Å of the higher symmetry of space group Cmcm."]}, "run_times": {"this_property": ["Our DFT code, r²SCAN+rVV10 single point with Bader charges (12 atoms, 120 k-points): 57 s on 4 vCPUs (Intel Xeon)."]}}